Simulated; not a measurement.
{"formula": "Sc4GeS3", "space_group": "I4/mmm", "property": "orbital make-up of the electronic states", "method": {"name": "r²SCAN, with Löwdin's projections of the states", "program": "our DFT code", "known_error": "In our tests on 61 crystals, our DFT code and VASP agreed within 0.05 eV on a centre and 1 point on a share nine times in ten, but another choice of orbitals often changes a share by 10 to 60% of itself, and typically moves a centre by 0.1 eV, or by 0.3 for an early metal's d and 0.7 for a metal's p."}, "notes": ["Our DFT code projects the states on free atoms' orbitals, made orthogonal by Löwdin's method, and our own script averages over energy, so counts and shares are approximate.", "A shell's centre is the mean energy of the middle 80% of its filled states, over all its element's atoms, and its marks are the means around their 10% and 90% points. Its count includes its share of the bonds, so a formally empty shell has one too.", "Energies are from the Fermi level, and states are counted down to −17 eV. A shell may have gaps between its marks, so its centre is a mean and needn't be a level. Weight in a distant band can pull a mark far out, and the centre too.", "Densities of states are of both spins, and are converged to about 5%, except beside narrow peaks and in dips. Those at the Fermi level are averaged over about 0.1 eV, so beside a steep edge they take in its tail.", "The rest of the states lies in shells that aren't named, such as most elements' outer s, or in no orbital, as between the atoms. Most metals' empty p shells aren't projected on, so their neighbours' counts and shares take in part of that weight.", "The d shell of Sc is wide enough to take in part of the neighbours' states, so its weight in the filled states and at the Fermi level can be too high."], "structure": {"cell": {"a": 5.289, "c": 10.602}, "sites": [["Sc", "4c", 0, 0.5, 0], ["Sc", "4e", 0, 0, 0.2484], ["Ge", "2a", 0, 0, 0], ["S", "2b", 0, 0, 0.5], ["S", "4d", 0, 0.5, 0.25]], "relaxed_in": "r²SCAN", "starting_structure": "a calculated one from the Alexandria database"}, "values": {"filled_shells": {"Sc 3d": {"electrons_per_atom": 1.9, "centre_eV": -3.41, "lower_mark_eV": null, "upper_mark_eV": -0.4}, "Ge 4s": {"electrons_per_atom": 1.4, "centre_eV": -9.08, "lower_mark_eV": -9.4, "upper_mark_eV": -7.1}, "Ge 4p": {"electrons_per_atom": 3.4, "centre_eV": -2.4, "lower_mark_eV": -5.0, "upper_mark_eV": -1.6}, "S 3p": {"electrons_per_atom": 4.8, "centre_eV": -5.35, "lower_mark_eV": -6.5, "upper_mark_eV": -4.2}}, "states_at_the_fermi_level_per_eV_per_atom": 0.37, "mean_states_per_eV_per_atom_in_ranges_from_the_fermi_level": {"−1.5 to 0 eV": 0.18, "−0.3 to 0 eV": 0.31, "0 to 0.3 eV": 0.44, "0 to 1.5 eV": 0.8}, "shares_at_the_fermi_level_percent": {"Sc 3d": 84, "S 3p": 5, "Ge 4p": 4, "the rest": 6}, "states_at_the_fermi_level_per_eV_per_atom_of_its_element": {"Sc 3d": 0.62, "Ge 4s": 0.003, "Ge 4p": 0.13, "S 3p": 0.053}}, "ground_state": {"method": "r²SCAN", "program": "our DFT code", "energy_above_hull_meV_per_atom": 0, "magnetic_order": "none"}, "notes_on_the_results": {"notes": ["Part of Sc 3d lies far down, among the s bands, which pull its lower mark down to −8.9 eV, so that isn't given as a value.", "Within 1.5 eV of the Fermi level the density of states, per eV and atom and averaged over about 0.1 eV, is highest (1.34) at the upper end of that range. Within 1.5 eV of the Fermi level it is lowest (0.083) at −1.30 eV."]}, "run_times": {"this_property": ["Our DFT code, r²SCAN single point with density of states (8 atoms, 8×8×8 k-mesh, 14×14×14 k-mesh for the density of states): 11 s on 16 vCPUs (AMD EPYC)."]}}